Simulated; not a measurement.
{"formula": "C27H27NO4", "space_group": "P1", "property": "relaxed structure and formation energy", "method": {"name": "r²SCAN+rVV10", "program": "dft", "known_error": "On molecular and organic crystals with hydrogen in our tests, none with a Hubbard U, it put 14 formation energies 0.1 eV per atom below their measured enthalpies, and made volumes 5% too small, on average. Its competing phases and elements may have used any of our builds. Put on one zero, their energies agreed within 0.13 meV per atom in nine of ten, but about one magnetic run in fifty ended in another state."}, "notes": ["The hull is built from a list of measured and predicted phases of these elements, in the same method. Most of those were relaxed by a learned potential and then loosely by DFT, which in a few left the potential's cell as it was.", "The formation energy leaves out zero-point energy, which matters with so much hydrogen, and in our tests those of compounds rich in N–H bonds lay 0.06 to 0.19 eV per atom below their measured enthalpies.", "The cohesive energy is relative to free atoms, and not to free molecules.", "An organic compound can lie far above the hull and still keep, since its bonds change only over high barriers.", "The groups are judged by their atoms' distances, and leave out bonds to metals.", "A label such as C1 counts that element's sites, in the structure's order.", "The formation energy is relative to graphite, H₂ molecules, O₂ molecules and N₂ molecules.", "Our list of phases has no other structure of this formula, so none was compared.", "In a crystal of molecules, the gap in r²SCAN+rVV10 was typically 35 to 45% narrower than by G₀W₀ in our tests."], "structure": {"cell": {"a": 6.135, "b": 8.052, "c": 11.714, "alpha": 71.85, "beta": 83.71, "gamma": 68.13}, "sites": [["C", "1a", 0, 0, 0], ["C", "1a", 0.008, 0.054, 0.7773], ["C", "1a", 0.0475, 0.4219, 0.515], ["C", "1a", 0.0727, 0.4816, 0.9279], ["C", "1a", 0.057, 0.8841, 0.6221], ["C", "1a", 0.1047, 0.9461, 0.1118], ["C", "1a", 0.1355, 0.3397, 0.763], ["C", "1a", 0.1386, 0.4483, 0.057], ["C", "1a", 0.1324, 0.9632, 0.8998], ["C", "1a", 0.152, 0.9694, 0.6797], ["C", "1a", 0.1723, 0.8165, 0.5279], ["C", "1a", 0.3433, 0.8386, 0.127], ["C", "1a", 0.3702, 0.8528, 0.9172], ["C", "1a", 0.3703, 0.9826, 0.6401], ["C", "1a", 0.3874, 0.8325, 0.4886], ["C", "1a", 0.4732, 0.7891, 0.0303], ["C", "1a", 0.4854, 0.9161, 0.5454], ["C", "1a", 0.6677, 0.3903, 0.4277], ["C", "1a", 0.7103, 0.3325, 0.5504], ["C", "1a", 0.7132, 0.3826, 0.7905], ["C", "1a", 0.7365, 0.0128, 0.2426], ["C", "1a", 0.8127, 0.4685, 0.3476], ["C", "1a", 0.9003, 0.3475, 0.597], ["C", "1a", 0.9409, 0.2793, 0.7334], ["C", "1a", 0.937, 0.2417, 0.1462], ["C", "1a", 0.9703, 0.0378, 0.2064], ["C", "1a", 1.0033, 0.4833, 0.3919], ["H", "1a", 0.0152, 0.5617, 0.0892], ["H", "1a", 0.1196, 0.5423, 0.3304], ["H", "1a", 0.0847, 0.9879, 0.2847], ["H", "1a", 0.0967, 0.4864, 0.7119], ["H", "1a", 0.0916, 0.7519, 0.485], ["H", "1a", 0.2006, 0.4323, 0.5457], ["H", "1a", 0.2558, 0.2075, 0.9442], ["H", "1a", 0.3077, 0.2584, 0.7361], ["H", "1a", 0.3165, 0.4469, 0.0607], ["H", "1a", 0.4267, 0.7981, 0.2134], ["H", "1a", 0.4559, 0.044, 0.6825], ["H", "1a", 0.4784, 0.8138, 0.8438], ["H", "1a", 0.4794, 0.7784, 0.416], ["H", "1a", 0.5204, 0.3745, 0.3945], ["H", "1a", 0.5687, 0.3439, 0.777], ["H", "1a", 0.657, 0.702, 0.0408], ["H", "1a", 0.5973, 0.2704, 0.6114], ["H", "1a", 0.6525, 0.931, 0.5155], ["H", "1a", 0.6235, 0.0579, 0.1648], ["H", "1a", 0.6673, 0.533, 0.7479], ["H", "1a", 0.6422, 0.0949, 0.303], ["H", "1a", 0.7333, 0.3565, 0.8864], ["H", "1a", 0.7764, 0.5164, 0.2521], ["H", "1a", 0.7665, 0.8655, 0.2884], ["H", "1a", 0.8267, 0.8924, 0.8293], ["H", "1a", 0.8144, 0.0827, 0.9881], ["H", "1a", 0.8896, 0.8711, 0.6511], ["O", "1a", 0.144, 0.2689, 0.1347], ["O", "1a", 0.7548, 0.3641, 0.1042], ["O", "1a", 0.789, 0.0268, 0.7928], ["O", "1a", 0.9552, 0.6389, 0.866], ["N", "1a", 0.1572, 0.3305, 0.8875]], "relaxed_in": "r²SCAN+rVV10", "before_relaxation": {"source": "a measured one from the Crystallography Open Database", "space_group": "P1", "cell": {"a": 6.345, "b": 8.183, "c": 11.894, "alpha": 72.86, "beta": 84.84, "gamma": 68.76}, "sites": [["C", "1a", 0, 0, 0], ["C", "1a", 0.0022, 0.0523, 0.781], ["C", "1a", 0.0232, 0.4106, 0.5269], ["C", "1a", 0.0567, 0.4778, 0.9337], ["C", "1a", 0.0644, 0.8815, 0.6272], ["C", "1a", 0.0992, 0.9461, 0.1096], ["C", "1a", 0.1094, 0.3412, 0.77], ["C", "1a", 0.1147, 0.4458, 0.0603], ["C", "1a", 0.1239, 0.9627, 0.9021], ["C", "1a", 0.1459, 0.9722, 0.6842], ["C", "1a", 0.1824, 0.8161, 0.5367], ["C", "1a", 0.3252, 0.8348, 0.126], ["C", "1a", 0.3479, 0.8493, 0.9207], ["C", "1a", 0.3533, 0.9893, 0.6488], ["C", "1a", 0.3856, 0.836, 0.5023], ["C", "1a", 0.4459, 0.7826, 0.0323], ["C", "1a", 0.4706, 0.9241, 0.5581], ["C", "1a", 0.6526, 0.3855, 0.4406], ["C", "1a", 0.6988, 0.3261, 0.5612], ["C", "1a", 0.7087, 0.3664, 0.7983], ["C", "1a", 0.7516, 0.002, 0.2419], ["C", "1a", 0.7895, 0.457, 0.3651], ["C", "1a", 0.8835, 0.3403, 0.606], ["C", "1a", 0.9281, 0.2728, 0.7411], ["C", "1a", 0.9316, 0.2353, 0.1494], ["C", "1a", 0.9724, 0.0331, 0.2046], ["C", "1a", 0.9752, 0.4698, 0.4075], ["H", "1a", 0.0007, 0.5375, 0.091], ["H", "1a", 0.0697, 0.5188, 0.3555], ["H", "1a", 0.0718, 0.988, 0.2739], ["H", "1a", 0.0745, 0.4673, 0.7234], ["H", "1a", 0.123, 0.7578, 0.4986], ["H", "1a", 0.1512, 0.4182, 0.5542], ["H", "1a", 0.196, 0.2307, 0.9435], ["H", "1a", 0.2546, 0.2705, 0.7447], ["H", "1a", 0.2587, 0.4604, 0.064], ["H", "1a", 0.3947, 0.7957, 0.1995], ["H", "1a", 0.4149, 0.0461, 0.6872], ["H", "1a", 0.4338, 0.8175, 0.8577], ["H", "1a", 0.4648, 0.7904, 0.442], ["H", "1a", 0.5271, 0.3759, 0.4121], ["H", "1a", 0.5943, 0.3213, 0.7872], ["H", "1a", 0.5947, 0.7018, 0.0441], ["H", "1a", 0.6041, 0.2761, 0.6124], ["H", "1a", 0.6074, 0.9401, 0.5348], ["H", "1a", 0.6525, 0.0471, 0.1745], ["H", "1a", 0.6591, 0.4961, 0.7626], ["H", "1a", 0.6813, 0.0655, 0.2993], ["H", "1a", 0.7356, 0.3405, 0.881], ["H", "1a", 0.758, 0.4974, 0.2847], ["H", "1a", 0.7814, 0.8736, 0.2755], ["H", "1a", 0.813, 0.9207, 0.8235], ["H", "1a", 0.845, 0.0634, 0.9911], ["H", "1a", 0.9282, 0.8642, 0.6501], ["O", "1a", 0.1282, 0.2672, 0.133], ["O", "1a", 0.7532, 0.3522, 0.1159], ["O", "1a", 0.7951, 0.0186, 0.7927], ["O", "1a", 0.947, 0.6333, 0.8727], ["N", "1a", 0.1332, 0.3319, 0.8921]]}}, "values": {"formation_energy_eV_per_atom": -0.158, "energy_above_hull_meV_per_atom": 172, "cohesive_energy_eV_per_atom": 5.03, "band_gap_eV": 4.08, "gap_is_direct": false, "least_direct_gap_eV": 4.15, "density_g_per_cm3": 1.4, "volume_Å3_per_atom": 8.65, "magnetic_order": "none", "covalent_groups_of_non_metals_per_formula_unit": {"C27H27NO4": 1}, "dimensions_of_bonding": 0, "is_polar": true, "nearest_neighbours_Å": {"H–O": 0.98, "H–N": 1.01, "C–H": 1.08, "C–O": 1.21, "C–C": 1.39}, "neighbours": {"C1, C3, C5, C11, C12, C13, C14, C15, C16, C17, C18, C19, C22 and C27": "1 H at 1.08 to 1.09 Å and 2 C at 1.39 to 1.40 Å (C–C–C 119 to 122°)", "C2": "1 O at 1.42 Å and 3 C (1 at 1.53, 1 at 1.54 and 1 at 1.62 Å)", "C4": "1 O at 1.23 Å, 1 N at 1.34 Å (O–C–N 124°) and 1 C at 1.52 Å", "C6, C9, C10 and C23": "3 C at 1.39 to 1.54 Å", "C7": "2 H at 1.09 Å (108° apart), 1 N at 1.46 Å and 1 C at 1.55 Å (N–C–C 117°)", "C8": "2 H at 1.09 Å (109° apart), 1 O at 1.44 Å and 1 C at 1.52 Å (O–C–C 113°)", "C20 and C21": "3 H at 1.08 to 1.09 Å and 1 C at 1.52 to 1.54 Å", "C24": "4 C at 1.53 to 1.62 Å", "C25": "2 O at 1.21 and 1.35 Å (123° apart) and 1 C at 1.51 Å", "C26": "1 H at 1.09 Å and 3 C (1 at 1.51 and 2 at 1.52 Å)", "H1, H2, H3, H4, H5, H6, H8, H9, H10, H11, H12, H13, H14, H15, H16, H17, H18, H19, H20, H21, H22, H23, H24, H26 and H27": "1 C at 1.08 to 1.09 Å", "H7": "1 N at 1.01 Å", "H25": "1 O at 0.98 Å, facing 1 O at 1.82 Å (O–H···O 165°)", "O1": "2 C at 1.35 and 1.44 Å (115° apart)", "O2 and O4": "1 C at 1.21 to 1.23 Å", "O3": "1 H at 0.98 Å and 1 C at 1.42 Å", "N": "1 H at 1.01 Å and 2 C at 1.34 and 1.46 Å (C–N–C 123°)"}, "lowest_mixture_of_other_formulas": [{"formula": "C", "share_of_atoms": 0.39}, {"formula": "CH4", "space_group": "I-43m", "share_of_atoms": 0.339, "formation_energy_eV_per_atom": -0.258, "structure_is_from": "the Materials Project"}, {"formula": "H2O", "space_group": "R-3", "share_of_atoms": 0.152, "formation_energy_eV_per_atom": -1.067, "structure_is_from": "the Materials Project"}, {"formula": "NH3·H2O", "space_group": "Pbca", "share_of_atoms": 0.119, "formation_energy_eV_per_atom": -0.675}], "energy_above_that_mixture_meV_per_atom": 172}, "measured": ["Measured at an unlisted temperature: a = 6.345 Å, b = 8.183 Å, c = 11.894 Å, α = 72.86°, β = 84.84° and γ = 68.76° (Journal of the American Chemical Society, 2007; COD 4109513). The relaxed volume is 7.2% smaller. In the measured cell, the relaxed fractional coordinates put every atom but H within 0.18 Å of its measured place, and every H within 0.37 Å. A measured place of H is often rough, above all where it was found with X-rays, which hardly see H and put it too near the atom that it is bonded to."], "notes_on_the_results": {"notes": ["DFT reaches this structure both by itself and after a learned potential has taken the relaxation's first steps. No distortion of lower symmetry was looked for, except any that an order of spins or orbitals brings, so the crystal may be unstable against one.", "Its volume ends 7% smaller than in the measured structure from which it began. The calculation leaves out thermal and zero-point expansion.", "The strongest bonds, judged by their lengths, form separate C₂₇H₂₇O₄N groups, and the shortest contact between those is H–O at 1.82 Å. Between atoms other than H it is O–O at 2.77 Å.", "No moments survive from a start with parallel spins.", "The band gap is indirect, from the zone-boundary point k = (0.5, 0, 0) to the zone-boundary point k = (0, 0, 0.5). The least direct gap lies at the zone-boundary point k = (0.5, 0, 0). Here k is in the reciprocal axes of the conventional cell."]}, "run_times": {"relaxation_and_ground_state": ["The learned potential PET-MAD, first guess at the structure, which DFT may not use (59 atoms): 64 s on 4 vCPUs (AMD EPYC).", "r²SCAN+rVV10 single point, 2 runs (59 atoms, 24 k-points, spin-polarised): 40 to 41 s each on 16 vCPUs (Intel Xeon).", "r²SCAN+rVV10 relaxation, 4 runs (59 atoms): from 31 s (24 k-points, 2 steps) to 2.9 min (24 k-points, 12 steps) on 16 vCPUs (Intel Xeon), summing to 5.3 min.", "r²SCAN+rVV10 single point with band energies, 2 runs (59 atoms, 24 k-points): 22 s (bands at 67 k-points) and 2.6 min (bands at 111 k-points) on 16 vCPUs.", "Together these used 2.6 vCPU-hours."]}}